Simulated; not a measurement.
{"formula": "Al4GeO8", "space_group": "C2/m", "property": "point defect", "of": {"defect": "Ga on Ge's site"}, "method": {"name": "r²SCAN supercell at one k-point, searched from several starting structures in PBEsol, relaxed in VASP, given its energies by single points in our DFT code, corrected for its size, and set against HSE06's band edges", "program": "VASP 6.6.1 for the supercells' structures, with our DFT code for their energies, our DFT code for the band edges and the permittivity, and pydefect 0.10.1 for the correction", "known_error": "Twenty-four acceptors' levels were 0.26 eV from measured ones on average, and mostly too deep, and localised holes were up to 0.8 eV too deep; formation energies were 0.5 eV off for Schottky and Frenkel pairs, nearly all in halides, and a like calculation of neutral oxygen vacancies was 0.8 eV off. All those tests but the oxygen vacancies' had VASP's energies for the supercells, and not our DFT code's. The cells weren't relaxed again in our DFT code, which would usually change the energies only slightly. A capture's relaxation and emission peak are more sensitive to that."}, "notes": ["Charges from +1 to −1 were calculated, in a supercell of 104 atoms whose images lie 10.8 Å apart. There, at one mean-value k-point, away from Γ, VASP relaxed ten defect structures with PBEsol, and then, with r²SCAN, the best at each charge that the defect held. A relaxation stops, often at its first step in the second functional, once it is predicted to gain under 4 meV more in the first or 8 meV in the second, and that gain is counted. One that runs out of steps may have up to 50 meV left. The size correction (after Kumagai and Oba) uses a static permittivity of 7.5 to 9.0 by axis.", "No charge more negative than −1 was calculated, so any level at which this Ga takes electrons into its own s shell is missing. Only the nearest neighbours are listed, so longer bonds may be left out. HSE06 often makes so wide a gap too narrow, by a few tenths of an eV or, in the widest, by over 2 eV, so levels may lie further from one edge or both than is given, and one just inside the true gap may be missed. The edges' error also passes into the formation energies of charged states, and of those with a shallow or localised carrier.", "The remaining notes are on the crystal's structure and ground state.", "The gap in r²SCAN is typically 20 to 30% too narrow, by our tests."], "caution": "Some of these results are doubtful; see the notes after them.", "values": {"host_band_gap_eV": 5.95, "stable_charges": [0, -1], "further_charges_may_be_stable": true, "transition_levels": [{"charges": "0/-1", "above_valence_band_eV": 1.77, "below_conduction_band_eV": 4.18, "kind": "hole localised at the defect"}], "formation_energy_with_fermi_level_at_valence_band_top_eV": {"+1": null, "0": 1.39, "-1": 3.16}, "formation_energy_with_fermi_level_in_mid_gap_eV": 0.18, "growth_for_these_energies": {"favours_the_defect": "most", "chemical_potentials_from_elements_at_0_K_eV": {"Ga": -3.57, "Ge": -3.35}, "in_equilibrium_with": ["the phases into which the crystal would decompose, in its place", "O₂ gas at 1000 K and 1 bar", "solid Al₂O₃ from the Materials Project", "solid Al₂GeO₅ (structure by analogy)", "solid Ga₂O₃ from the Materials Project"]}, "unpaired_electrons": {"0": 1, "-1": 0}, "capture_of_a_carrier": {"charge_before": 0, "captures": "electron", "zero_phonon_line_eV": 4.18, "relaxation_energy_eV": 1.36, "mean_phonon_energy_meV": 74, "huang_rhys_factor": 18.5, "classical_barrier_to_nonradiative_capture_eV": 1.45, "emission_peak_if_radiative_eV": 2.81, "emission_width_at_300_K_eV": 0.79}}, "structure": {"cell": {"a": 11.731, "b": 2.911, "c": 9.144, "beta": 124.61}, "sites": [["Al", "4i", 0.2396, 0, 0.6357], ["Al", "4i", 0.4622, 0, 0.2856], ["Ge", "2a", 0, 0, 0], ["O", "4i", 0.1072, 0, 0.69], ["O", "4i", 0.1651, 0, 0.2205], ["O", "4i", 0.3557, 0, 0.5403], ["O", "4i", 0.4386, 0, 0.0773]], "relaxed_in": "r²SCAN", "starting_structure": "a calculated one, made by putting other elements into a structure from the Materials Project or the Crystallography Open Database and relaxing it with the learned potential PET-OMat"}, "ground_state": {"method": "r²SCAN", "program": "our DFT code", "energy_above_hull_meV_per_atom": 16, "magnetic_order": "none"}, "notes_on_the_results": {"notes": ["Aligned by the mean electrostatic potential, HSE06's valence-band top lies 0.92 eV below r²SCAN's, and its conduction-band bottom 0.23 eV above r²SCAN's, whose gap is 4.79 eV with the supercell's settings. Unless it is said below, a deep level stays put while those edges move, so its depth changes by that edge's shift.", "The formation energies and levels are from single points in our DFT code with r²SCAN, at the same k-point, on the structures that VASP relaxed: the perfect cell's and the defect's at charges of +1, 0 and −1, and also as the trapped hole distorts it. The elements' energies are our DFT code's too, as the chemical potentials are. The structures, the spins, the orbitals that decide which states count and the relaxation that follows a capture are VASP's. So are r²SCAN's own gap and band edges above, and the energy by which the perfect crystal traps a carrier, which therefore compares only roughly with the energies here.", "At the level (0/−1) the hole is localised on a single O (one with 2 Al and 1 Ga neighbours). Its energy is taken from the orbital that it empties, in the distorted cell with that orbital filled, since r²SCAN would spread it out, and moves with the valence-band top from r²SCAN to HSE06. It isn't known whether the defect can turn positive, since no starting structure put a second hole into the first one's distortion.", "At a charge of −1, it has 6 O at 1.90 to 2.01 Å, where Ge had 6 O at 1.84 to 1.93 Å. At a charge of 0 the defect has the localised hole. 82% of its orbital is on one O. The O's 2 bonds to Al, of 1.81 Å, lengthen by 0.11 Å, and its bond to Ga, of 1.90 Å, lengthens by 0.12 Å.", "These energies put the crystal 16 meV per atom above its competing phases of other formulas, which is within the functional's error, so it is taken as level with them, which narrows the chemical potentials' range or fixes them.", "At a charge of 0 the defect can capture an electron from the conduction-band bottom, which frees 4.18 eV. The atoms then move, by 1.7 amu^½ Å in mass-weighted distance, and give 1.36 eV to phonons, so the emission peaks at 2.81 eV. Of that relaxation, 0.40 eV is the correction for the cell's size, mostly for the ions' polarisation beyond it. The motion and its forces are only those within the cell. By the forces that set off that motion, the phonons' mean energy is 74 meV, and so the Huang–Rhys factor is 18. That makes the band 0.75 eV wide at half its height in the cold, and 0.79 eV at 300 K. The two states' parabolas cross 1.5 eV up, which is the classical barrier to capture without light. Any error in HSE06's gap passes into these energies. Stiff modes rule the phonons' mean energy, so the Huang–Rhys factor is a lower bound. The electron is taken from its band's edge, though by this method it first traps itself in this crystal, by perhaps 0.29 eV, which would lower the zero-phonon line by as much. In our tests in GaN, this method's emission peaks were 0.15 to 0.9 eV too low.", "By this method a hole also traps itself in the perfect crystal, by 0.87 eV, so no more than the rest of its depth binds it to the defect.", "O₂ is taken as no richer than at 1000 K and 1 bar, and all else is at 0 K. With the Fermi level less than 2.79 eV below the conduction-band bottom its energy is below zero, so it would form until it had pushed the Fermi level back.", "With two or more holes, this defect may have a lower structure than the search found, since two O atoms can then bond, and not every pair was tried. So the values that this is likeliest to change aren't given, and the others are for the structures that were found."]}, "run_times": {"this_property": ["Our DFT code, r²SCAN single point, 6 runs: from 5 s (13 atoms, 80 k-points) to 77 s (104 atoms, 1 k-point) on 4 vCPUs (Intel Xeon), summing to 3.9 min.", "Our DFT code, HSE06 single point with band energies (13 atoms, 48 k-points, bands at 1 k-point): 23 s on 16 vCPUs (Intel Xeon).", "Our DFT code, r²SCAN single point with band energies (13 atoms, 144 k-points, bands at 4 k-points): 9 s on 4 vCPUs (Intel Xeon Platinum 8488C).", "Our DFT code, r²SCAN DFPT Γ-point phonons, permittivity and Born charges with their ground state (13 atoms, 80 k-points, further k-points of its own for the field's response): 13 s on 16 vCPUs (AMD EPYC).", "pydefect, finite-size charge corrections, 16 runs: 2 to 4 s each on 4 vCPUs, summing to 40 s.", "Our DFT code, r²SCAN single point with band energies (13 atoms, 144 k-points, bands at 18 k-points): 17 s on 4 vCPUs (Intel Xeon).", "Its runs, timed or not, include those on the perfect crystal, and any on an element, but not those behind its hull of competing phases."]}}